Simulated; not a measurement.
{"formula": "BaCu8Mg2V6O26", "space_group": "Pm", "property": "relaxed structure and formation energy", "method": {"name": "r²SCAN", "program": "dft", "known_error": "On oxides and halides in our tests, it missed measured formation enthalpies by 0.07 eV per atom and volumes by 1% on average. Its competing phases and elements may have used any of our builds. Put on one zero, their energies agreed within 0.13 meV per atom in nine of ten, but about one magnetic run in fifty ended in another state."}, "notes": ["A learned potential took the relaxation's first steps, and DFT finished it. No distortion of lower symmetry was looked for, except any that an order of spins or orbitals brings, so the crystal may be unstable against one.", "The hull is built from a list of measured and predicted phases of these elements, in the same method. Most of those were relaxed by a learned potential and then loosely by DFT, which in a few left the potential's cell as it was.", "In our tests the cohesive energies of 22 transition metals missed by 0.4 eV per atom on average, and a compound carries its elements' errors in proportion.", "A label such as Cu1 counts that element's sites, in the structure's order.", "r²SCAN can choose the wrong magnetic order, or give one to a crystal that really has none."], "caution": "Some of these results are doubtful; see the notes after them.", "values": {"formation_energy_eV_per_atom": -1.988, "energy_above_hull_meV_per_atom": 19, "cohesive_energy_eV_per_atom": 5.21, "band_gap_eV": 0.82, "gap_is_direct": false, "least_direct_gap_eV": 0.85, "density_g_per_cm3": 4.46, "volume_Å3_per_atom": 12.26, "magnetic_order": "ferrimagnetic", "kind_of_order_is_decided_in_this_method": true, "net_moment_μB_per_formula_unit": 0.0, "dimensions_of_bonding": 3, "is_polar": true, "nearest_neighbours_Å": {"V–O": 1.65, "Cu–O": 1.89, "Mg–O": 2.0, "Ba–O": 2.68}, "neighbours": {"Ba": "10 O at 2.68 to 3.15 Å", "Cu1 and Cu4": "5 O at 1.89 to 2.05 Å [distorted CuO₅ trigonal bipyramid]", "Cu2 and Cu3": "5 O at 1.91 to 2.16 Å", "Cu5 and Cu6": "6 O (5 at 1.92 to 2.25 and 1 at 2.69 to 2.70 Å) [CuO₆ octahedron, uneven bonds, angles 72 to 107°]", "Mg1": "6 O at 2.00 to 2.19 Å [MgO₆ octahedron, angles 82 to 98°]", "Mg2": "6 O at 2.01 to 2.32 Å [MgO₆ octahedron, uneven bonds, angles 79 to 110°]", "V1, V2, V3, V4, V5 and V6": "4 O at 1.65 to 1.89 Å [VO₄ tetrahedron, uneven bonds, angles 104 to 115°]", "O1, O16 and O19": "1 V at 1.67 to 1.69 Å, 1 Mg at 2.00 to 2.09 Å and 1 Ba at 2.68 to 2.77 Å", "O2, O13 and O20": "1 V at 1.71 to 1.76 Å and 2 Cu at 1.95 to 2.04 Å", "O3 and O12": "4 Cu at 1.92 to 1.94 Å", "O4 and O11": "1 V at 1.66 to 1.67 Å and 2 Cu at 2.21 to 2.25 Å", "O5, O10 and O17": "1 V at 1.78 to 1.89 Å, 2 Cu at 1.95 to 2.13 Å and 1 Mg at 2.06 to 2.19 Å", "O6 and O9": "1 V at 1.71 to 1.72 Å and 3 Cu (1 at 1.91 to 1.92 and 2 at 2.69 to 2.70 Å)", "O7": "1 V at 1.67 Å, 1 Cu at 1.92 Å (V–O–Cu 171°) and 1 Ba at 3.07 Å", "O8": "1 V at 1.65 Å and 1 Cu at 1.89 Å (V–O–Cu 178°)", "O14": "1 V at 1.66 Å, 1 Mg at 2.01 Å and 2 Ba at 3.15 Å", "O15": "1 V at 1.73 Å, 2 Cu at 1.99 and 2.05 Å and 1 Ba at 2.93 Å", "O18": "1 V at 1.77 Å, 2 Cu at 2.04 and 2.16 Å and 1 Mg at 2.32 Å"}, "shortest_distances_of_other_pairs_Å": {"Cu–Cu": 2.9, "Cu–Mg": 3.02, "Cu–V": 3.07, "Ba–Mg": 3.3, "Mg–V": 3.3, "Ba–V": 3.47, "Ba–Cu": 3.51, "V–V": 3.69}, "lowest_mixture_of_other_formulas": [{"formula": "Cu2V2O7", "space_group": "C2/c", "share_of_atoms": 0.256, "formation_energy_eV_per_atom": -1.888, "structure_is_from": "the Materials Project"}, {"formula": "Mg2V2O7", "space_group": "P2_1/c", "share_of_atoms": 0.256, "formation_energy_eV_per_atom": -2.782, "structure_is_from": "the Materials Project"}, {"formula": "BaCuV2O7", "space_group": "Pnma", "share_of_atoms": 0.256, "formation_energy_eV_per_atom": -2.476, "structure_is_from": "the Materials Project"}, {"formula": "CuO", "space_group": "C2/c", "share_of_atoms": 0.233, "formation_energy_eV_per_atom": -0.771, "structure_is_from": "the Materials Project"}], "energy_above_that_mixture_meV_per_atom": 19}, "structure": {"cell": {"a": 8.303, "b": 5.972, "c": 10.744, "beta": 98.36}, "sites": [["Ba", "1a", -0.003, 0, -0.0006], ["Cu", "1a", 0.0936, 0, 0.692], ["Cu", "1a", 0.3429, 0, 0.5284], ["Cu", "1b", 0.6324, 0.5, 0.6468], ["Cu", "1b", 0.8796, 0.5, 0.4739], ["Cu", "2c", 0.3796, 0.2474, 0.8204], ["Cu", "2c", 0.5934, 0.2534, 0.3559], ["Mg", "1a", 0.2945, 0, 0.2395], ["Mg", "1b", 0.6808, 0.5, 0.9527], ["V", "1a", 0.6099, 0, 0.0841], ["V", "1a", 0.6674, 0, 0.7136], ["V", "1a", 0.9581, 0, 0.376], ["V", "1b", 0.0146, 0.5, 0.7977], ["V", "1b", 0.3039, 0.5, 0.4623], ["V", "1b", 0.3501, 0.5, 0.092], ["O", "1a", 0.0564, 0, 0.2513], ["O", "1a", 0.1055, 0, 0.5111], ["O", "1a", 0.3288, 0, 0.7064], ["O", "1a", 0.4475, 0, 0.9723], ["O", "1a", 0.5431, 0, 0.2428], ["O", "1a", 0.5761, 0, 0.5608], ["O", "1a", 0.8695, 0, 0.7166], ["O", "1b", 0.1069, 0.5, 0.4707], ["O", "1b", 0.3999, 0.5, 0.6152], ["O", "1b", 0.4273, 0.5, 0.9349], ["O", "1b", 0.5143, 0.5, 0.201], ["O", "1b", 0.6453, 0.5, 0.4691], ["O", "1b", 0.8711, 0.5, 0.6631], ["O", "1b", 0.9134, 0.5, 0.9202], ["O", "2c", 0.1391, 0.2655, 0.8131], ["O", "2c", 0.2447, 0.2634, 0.1115], ["O", "2c", 0.3569, 0.2493, 0.3885], ["O", "2c", 0.616, 0.2487, 0.7884], ["O", "2c", 0.7256, 0.2228, 0.0599], ["O", "2c", 0.8297, 0.2258, 0.3695]], "relaxed_in": "r²SCAN", "before_relaxation": {"source": "a calculated one from the Materials Project", "space_group": "Pm", "cell": {"a": 8.41, "b": 6.08, "c": 10.893, "beta": 98.14}, "sites": [["Ba", "1a", 0, 0, 0], ["Cu", "1a", 0.0877, 0, 0.6897], ["Cu", "1a", 0.3429, 0, 0.5297], ["Cu", "1b", 0.6299, 0.5, 0.6462], ["Cu", "1b", 0.8842, 0.5, 0.4762], ["Cu", "2c", 0.3807, 0.2495, 0.8186], ["Cu", "2c", 0.5925, 0.2503, 0.3592], ["Mg", "1a", 0.2958, 0, 0.2394], ["Mg", "1b", 0.6828, 0.5, 0.9543], ["V", "1a", 0.6142, 0, 0.0862], ["V", "1a", 0.665, 0, 0.714], ["V", "1a", 0.9551, 0, 0.3768], ["V", "1b", 0.0174, 0.5, 0.7962], ["V", "1b", 0.3048, 0.5, 0.4612], ["V", "1b", 0.3484, 0.5, 0.0906], ["O", "1a", 0.0572, 0, 0.2524], ["O", "1a", 0.1038, 0, 0.5116], ["O", "1a", 0.3292, 0, 0.709], ["O", "1a", 0.4509, 0, 0.9764], ["O", "1a", 0.5472, 0, 0.2478], ["O", "1a", 0.5781, 0, 0.5599], ["O", "1a", 0.8693, 0, 0.7218], ["O", "1b", 0.1053, 0.5, 0.4643], ["O", "1b", 0.3944, 0.5, 0.6154], ["O", "1b", 0.4261, 0.5, 0.9314], ["O", "1b", 0.5142, 0.5, 0.1976], ["O", "1b", 0.6441, 0.5, 0.467], ["O", "1b", 0.8711, 0.5, 0.6622], ["O", "1b", 0.9152, 0.5, 0.9204], ["O", "2c", 0.1443, 0.2645, 0.8123], ["O", "2c", 0.2443, 0.2608, 0.1121], ["O", "2c", 0.3625, 0.2474, 0.3883], ["O", "2c", 0.6101, 0.2504, 0.7882], ["O", "2c", 0.7302, 0.2236, 0.0589], ["O", "2c", 0.8248, 0.2282, 0.3699]]}}, "notes_on_the_results": {"notes": ["Through its 10 O, Ba shares faces with 1 Cu and 1 Mg, edges with 2 Mg and 3 V, and corners with 2 Ba, 2 Cu and 4 V. Through its 5 to 6 O, each Cu shares a face with 0 to 1 Ba, edges with 3 to 4 Cu and 0 to 1 Mg, and corners with 0 to 1 Ba, 0 to 2 Cu (Cu–O–Cu 126°) and 4 to 5 V. Through its 6 O, Mg1 shares a face with 1 Ba, edges with 3 Cu, and corners with 6 V. Through its 6 O, Mg2 shares edges with 2 Ba and 3 Cu, and corners with 6 V. Through its 4 O, each V shares edges with 0 to 2 Ba, and corners with 0 to 2 Ba, 4 to 8 Cu and 1 to 3 Mg.", "The formation energy is relative to bcc Ba, fcc Cu, hcp Mg, bcc V and O₂ molecules.", "No other structure of this formula was found to lie lower.", "Its opposed Cu moments are equal, as in an antiferromagnet, and it counts as ferrimagnetic only because no symmetry relates their sites.", "The band gap is indirect, from the zone-boundary point k = (0, 0, 0.5) to the zone-boundary point k = (0, 0.5, 0). Both edges of the gap belong to the spin of the negative moments. The least direct gap within one spin lies at the zone-boundary point k = (0, 0, 0.5). Here k is in the reciprocal axes of the conventional cell.", "Without a U, the gap in r²SCAN of a compound with moments on an open d shell can be several times too narrow."]}, "run_times": {"relaxation_and_ground_state": ["The learned potential PET-OMat, first guess at the structure, which DFT may not use (43 atoms): 17 s on 4 vCPUs (AMD EPYC).", "r²SCAN single point, 79 runs: from 14 s (43 atoms, 24 k-points, spin-polarised, light settings) to 4.6 min (86 atoms, 40 k-points, spin-polarised) on 16 vCPUs, summing to 75 min.", "r²SCAN relaxation, 5 runs (spin-polarised): from 90 s (43 atoms, 36 k-points, 5 steps) to 3.9 min (43 atoms, 36 k-points, 8 steps) on 16 vCPUs, summing to 12 min.", "r²SCAN single point with band energies, 2 runs (43 atoms, 80 k-points, spin-polarised): 2.9 min (bands at 102 k-points) and 2.9 min (bands at 49 k-points) on 16 vCPUs (Intel Xeon).", "Together these used 25 vCPU-hours."]}}